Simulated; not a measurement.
{"formula": "NbPtGa", "space_group": "F-43m", "property": "lattice thermal conductivity", "of": {"temperature_K": 600}, "method": {"name": "the phonons' Boltzmann equation with three-phonon, four-phonon and isotope scattering, and wave-like tunnelling between branches, on forces from r²SCAN", "program": "The DFT code, phono3py 4.13 and FourPhonon 1.3, with our own scripts for the force constants", "known_error": "In our test of r²SCAN near 300 K on 44 crystals that are bonded in three dimensions, it lay typically 13% above single crystals' measured values and 50% above polycrystals', and one in ten was off by a factor of 2."}, "notes": ["The conductivity is a mean over directions, for the perfect lattice as it is at 0 K, whether or not that survives to this temperature.", "The force constants were fitted to the forces in 78 randomly displaced supercells, with Born charges found by perturbation theory with r²SCAN.", "The strongest bonds set the cubic forces' share, which says little of a loosely held atom.", "The carriers' medians are weighted by the heat that each mode carries, and that of the free path needn't be the product of the other two. These medians follow whichever modes still carry the heat, so more scattering can raise them.", "Branches are counted from the lowest at each wavevector.", "The phonons' mesh has 4,913 wavevectors, and a listed mode's share of the heat is that of all its equivalent wavevectors together. The modes nearest Γ also stand for the longer waves that the mesh misses, so their shares, and those of the lowest frequencies, depend on the mesh.", "Tunnelling between branches is in the conductivity, and is left out of the shares of the heat and of the medians.", "The grains' walls are taken to scatter every phonon.", "The crystal is taken as perfectly ordered, and any mixing of its elements on one kind of site, as in a solid solution, would usually lower the conductivity, and greatly if their masses differ widely.", "Wavevectors q are in the reciprocal axes of the conventional cell.", "The values leave out spin–orbit coupling.", "The remaining notes are on the crystal's structure and ground state.", "In an intermetallic compound, boride, carbide or silicide of a transition metal, the gap in r²SCAN can be too wide as well as too narrow.", "With spin–orbit coupling a gap in r²SCAN is usually too narrow, so it needn't be nearer the real one than the gap without."], "structure": {"cell": {"a": 6.027}, "sites": [["Nb", "4a", 0, 0, 0], ["Pt", "4c", 0.25, 0.25, 0.25], ["Ga", "4b", 0.5, 0.5, 0.5]], "relaxed_in": "r²SCAN", "starting_structure": "a calculated one from the Alexandria database"}, "values": {"conductivity_W_per_m_K": 12, "isotopically_pure_conductivity_W_per_m_K": 13, "conductivity_in_100_nm_grains_W_per_m_K": 7.8, "frequency_below_which_heat_is_carried_in_100_nm_grains_cm-1": {"50%": 91, "90%": 169}, "percent_of_heat_by_the_lowest_three_branches_in_100_nm_grains": 86, "lattice_thermal_diffusivity_mm2_per_s": 5.6, "isochoric_heat_capacity_MJ_per_m3_K": 2.23, "heat_carriers": {"median_free_path_nm": 38, "median_speed_km_per_s": 2.4, "median_lifetime_ps": 12, "percent_of_heat_capacity_that_carries_half_the_heat": 2.6}, "frequency_below_which_heat_is_carried_cm-1": {"50%": 71, "90%": 145}, "percent_of_heat_by_frequency_cm-1": {"0 to 20": 8, "20 to 40": 17, "40 to 60": 15, "60 to 80": 17, "80 to 100": 14, "100 to 120": 12, "120 to 140": 5, "140 to 160": 3, "160 to 180": 4, "over 180": 4}, "percent_of_heat_by_branch": {"1": 29, "2": 28, "3": 34, "4": 3, "5": 2, "6": 2, "7 to 9": 2}, "modes_that_carry_the_most_heat": [{"branch": 3, "at": "q = (1/17, 1/17, 1/17)", "equivalent_wavevectors": 8, "frequency_cm-1": 30, "speed_km_per_s": 5.2, "lifetime_ps": 110, "percent_of_heat": 5.5}, {"branch": 3, "at": "q = (2/17, 0, 0)", "equivalent_wavevectors": 6, "frequency_cm-1": 31, "speed_km_per_s": 4.7, "lifetime_ps": 100, "percent_of_heat": 2.9}, {"branch": 3, "at": "q = (3/17, 1/17, 1/17)", "equivalent_wavevectors": 24, "frequency_cm-1": 54, "speed_km_per_s": 4.8, "lifetime_ps": 30, "percent_of_heat": 2.8}, {"branch": 3, "at": "q = (2/17, 2/17, 0)", "equivalent_wavevectors": 12, "frequency_cm-1": 47, "speed_km_per_s": 5.0, "lifetime_ps": 45, "percent_of_heat": 2.3}, {"branch": 1, "at": "q = (1/17, 1/17, 1/17)", "equivalent_wavevectors": 8, "frequency_cm-1": 14, "speed_km_per_s": 2.4, "lifetime_ps": 200, "percent_of_heat": 2.2}, {"branch": 2, "at": "q = (1/17, 1/17, 1/17)", "equivalent_wavevectors": 8, "frequency_cm-1": 14, "speed_km_per_s": 2.4, "lifetime_ps": 200, "percent_of_heat": 2.2}, {"branch": 1, "at": "q = (2/17, 0, 0)", "equivalent_wavevectors": 6, "frequency_cm-1": 19, "speed_km_per_s": 2.9, "lifetime_ps": 150, "percent_of_heat": 1.6}, {"branch": 2, "at": "q = (2/17, 0, 0)", "equivalent_wavevectors": 6, "frequency_cm-1": 19, "speed_km_per_s": 2.9, "lifetime_ps": 150, "percent_of_heat": 1.6}], "heat_capacity_weighted_anharmonic_linewidth_percent_of_frequency": 0.66, "cubic_forces_at_classical_thermal_displacements_percent_of_harmonic": 18, "four_phonon_percent_of_heat_carrying_phonons_scattering": 8, "tunnelling_percent_of_conductivity": 1}, "ground_state": {"method": "r²SCAN", "program": "dft", "energy_above_hull_meV_per_atom": 0, "magnetic_order": "none"}, "notes_on_the_results": {"notes": ["The conductivity would be 11% higher without four-phonon scattering, and 2% lower in the relaxation-time approximation.", "Our own correction for the longest sound waves, which phono3py's mesh samples poorly, gives 8% of the conductivity.", "By the fitted force constants, the lowest optical mode at Γ is 188 cm⁻¹, with 80% of its kinetic energy on Ga and 11% on Pt; and the lowest mode of the waves that double the cell, at L, is 89 cm⁻¹, moving the atoms mostly across the wavevector, with 71% of its kinetic energy on Pt, 16% on Nb and 13% on Ga. A mode can be low because its atoms are heavy, so these shares needn't show which atom is held most loosely.", "A separate calculation of its harmonic spectrum, by frozen waves, found no imaginary mode at its own wavevectors."]}, "run_times": {"this_property": ["Drawing of randomly displaced supercells: 1 s on 4 vCPUs (Intel Xeon).", "r²SCAN single point, 76 runs: from 14 s (18 atoms, 18 k-points) to 39 s (30 atoms, 16 k-points) on 4 vCPUs (AMD EPYC), summing to 30 min.", "r²SCAN single point, 6 runs (30 atoms): from 12 s (18 k-points) to 24 s (36 k-points) on 16 vCPUs (AMD EPYC), summing to 1.9 min.", "r²SCAN DFPT permittivity and Born charges with their ground state (3 atoms, 9×9×9 k-mesh, 11×11×11 k-mesh for the density and further k-points of its own for the field's response): 25 s on 4 vCPUs (AMD EPYC).", "phono3py and FourPhonon, phonon Boltzmann transport with three-phonon scattering and randomly sampled four-phonon processes, after a fit of force constants to given forces (3 atoms, 4,913 three-phonon q-points): 91 s on 16 vCPUs (Intel Xeon).", "Together these used 3.0 vCPU-hours."]}}